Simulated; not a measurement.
{"formula": "Sr(XeF2)3(PF6)2", "space_group": "C2/m", "property": "surface energy and band edges", "of": {"face": "(1 1 0)", "terminations": ["F, with half a plane of F at 0.49 Å, F at 0.75 Å and XeF at 0.95 Å beneath it as cut", "half a plane of F, with 2 F at 0.12 Å, F at 0.71 Å, XeP at 1.01 Å, F at 1.32 Å, F at 1.61 Å, 2 F at 1.91 Å, 2 F at 2.06 Å and F at 2.36 Å beneath it as cut"]}, "method": {"name": "r²SCAN+rVV10 on a slab", "program": "dft"}, "notes": ["The cut isn't flat, but goes round some atoms.", "The cut breaks 4.5 Sr–F (2.51 to 2.63 Å) bonds per nm², for the two new faces together.", "The slab's two sides differ, so its energy and stress are their means, and any pair of numbers is in the order of the terminations.", "The slab is bare and stoichiometric. A learned potential (PET-OMat) chose its cut.", "The values leave out spin–orbit coupling.", "The remaining notes are on the crystal's structure and ground state.", "The gap of a halide in r²SCAN+rVV10 is typically 25 to 35% too narrow, by our tests.", "With spin–orbit coupling a gap in r²SCAN+rVV10 is usually too narrow, so it needn't be nearer the real one than the gap without."], "caution": "Some of these results are doubtful; see the notes after them.", "structure": {"cell": {"a": 12.171, "b": 11.883, "c": 10.512, "beta": 99.41}, "sites": [["Sr", "4i", 0.2153, 0, 0.7217], ["P", "4e", 0.25, 0.25, 0], ["P", "4i", 0.2958, 0, 0.4048], ["Xe", "2a", 0, 0, 0], ["Xe", "2b", 0, 0.5, 0], ["Xe", "8j", 0.0551, 0.2381, 0.3324], ["F", "4i", 0.0357, 0, 0.8192], ["F", "4i", 0.1826, 0, 0.4769], ["F", "4i", 0.2147, 0, 0.2686], ["F", "4i", 0.3694, 0, 0.55], ["F", "4i", 0.4047, 0, 0.3396], ["F", "4i", 0.4183, 0, 0.8182], ["F", "8j", 0.08, 0.1508, 0.6335], ["F", "8j", 0.132, 0.2389, 0.0496], ["F", "8j", 0.1888, 0.3088, 0.8713], ["F", "8j", 0.1917, 0.32, 0.304], ["F", "8j", 0.2049, 0.3648, 0.5908], ["F", "8j", 0.2304, 0.1252, 0.9301]], "relaxed_in": "r²SCAN+rVV10", "starting_structure": "a measured one from the Crystallography Open Database", "slab": {"atoms": 144, "thickness_A": 25.3, "surface_cell": {"a": 8.51, "b": 10.51, "gamma": 96.7}}}, "values": {"mean_surface_energy_J_per_m2": null, "ionisation_energy_eV": null, "electron_affinity_eV": null}, "ground_state": {"method": "r²SCAN+rVV10", "program": "dft", "energy_above_hull_meV_per_atom": 0, "magnetic_order": "none"}, "notes_on_the_results": {"notes": ["As cut, the slab has an electric field inside, from a polar cut or from charge that passes between its sides, and it wasn't relaxed. Another termination of this face needn't have one. Such a field tilts a slab's levels, and makes its energy depend on its thickness. So its figures are unreliable, and none is given as a value.", "The remaining notes are on the crystal's structure and ground state.", "The ground state's band edges weren't searched for again with spin–orbit coupling, so its gap with that may be too wide."], "on_the_method": {"known_error": "None applies, since it gives no value."}}, "run_times": {"this_property": ["The learned potential PET-OMat, first guess at the structure, which DFT may not use (48 atoms): 25 s on 4 vCPUs (Intel Xeon).", "The learned potential PET-OMat, screening and relaxations of candidate slabs, 6 runs: from 10 s (at most 128 atoms) to 16 min (at most 128 atoms, 7 faces) on 16 vCPUs (AMD EPYC), summing to 46 min.", "r²SCAN+rVV10 relaxation in a fixed cell, 6 runs (4 k-points, cell with vacuum): from 51 s (96 atoms, 9 steps) to 12 min (240 atoms, 10 steps) on 16 vCPUs, summing to 27 min.", "r²SCAN+rVV10 single point, 17 runs: from 8 s (48 atoms, 18 k-points) to 21 min (144 atoms, 42 k-points, cell with vacuum) on 16 vCPUs, summing to 39 min.", "r²SCAN+rVV10 single point with band energies, 5 runs: from 8 s (48 atoms, 12 k-points, bands at 1 k-point) to 5.0 min (240 atoms, 4 k-points, bands at 10 k-points, cell with vacuum) on 16 vCPUs, summing to 8.5 min.", "HSE06 single point with band energies (48 atoms, 8 k-points, bands at 3 k-points): 50 s on 32 vCPUs (Intel Xeon).", "HSE06 single point, 2 runs (4 k-points, cell with vacuum): 65 s (48 atoms) and 3.2 min (96 atoms) on 16 vCPUs.", "Together these used 34 vCPU-hours.", "These runs were for 4 cuts of its faces together."]}}